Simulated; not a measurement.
{"formula": "Ba3Ga2Al3", "space_group": "P6_3/mmc", "property": "surface energy and work function", "of": {"face": "(1 0 -1 0)", "termination": "half a plane of Ba, with 2 Al at 0.82 Å beneath it as cut"}, "method": {"name": "r²SCAN on a slab", "program": "dft"}, "notes": ["The cut leaves half of one plane on each side, and a face that ends in a whole plane can have very different values.", "The cut breaks 15.9 Ba–Al (3.51 to 4.06 Å), 11.4 Ba–Ga (3.42 to 3.81 Å), 6.8 Ba–Ba (3.87 Å) and 4.5 Al–Al (2.86 Å) bonds per nm², for the two new faces together.", "The slab is bare and stoichiometric. A learned potential (PET-OMat) chose its cut and starting positions, from which r²SCAN relaxed it."], "caution": "Some of these results are doubtful; see the notes after them.", "values": {"surface_energy_J_per_m2": null, "work_function_eV": null}, "structure": {"cell": {"a": 5.917, "c": 14.858}, "sites": [["Ba", "2a", 0, 0, 0], ["Ba", "4f", "1/3", "2/3", 0.1228], ["Ga", "4f", "1/3", "2/3", 0.6133], ["Al", "6h", 0.839, 0.678, 0.25]], "relaxed_in": "r²SCAN", "starting_structure": "a calculated one from the Materials Project", "slab": {"atoms": 32, "thickness_A": 10.2, "surface_cell": {"a": 5.92, "b": 14.86, "gamma": 90.0}}}, "ground_state": {"method": "r²SCAN", "program": "dft", "energy_above_hull_meV_per_atom": 0, "magnetic_order": "none"}, "notes_on_the_results": {"notes": ["More than 3.5 Å below the face, neighbouring atoms move 0.5 Å against each other as the slab relaxes, so it may no longer be a piece of this crystal. So its figures are unreliable, and none is given as a value."], "on_the_method": {"known_error": "None applies, since it gives no value."}}, "run_times": {"this_property": ["The learned potential PET-OMat, first guess at the structure, which DFT may not use (16 atoms): 10 s on 4 vCPUs (AMD EPYC).", "The learned potential PET-OMat, screening and relaxations of candidate slabs, 3 runs (at most 112 atoms): from 55 s to 4.4 min (both of those: 1 face) on 16 vCPUs, summing to 8.7 min.", "r²SCAN relaxation in a fixed cell, 6 runs (cell with vacuum): from 45 s (32 atoms, 21 k-points, 5 steps) to 7.1 min (96 atoms, 12 k-points, 6 steps) on 16 vCPUs (AMD EPYC), summing to 16 min.", "r²SCAN single point, 10 runs: from 35 s (32 atoms, 60 k-points, cell with vacuum) to 5.5 min (96 atoms, 20 k-points, cell with vacuum) on 16 vCPUs (AMD EPYC), summing to 17 min.", "Together these used 11 vCPU-hours.", "These runs were for 6 cuts of its faces together."]}}